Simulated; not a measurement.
{"formula": "ZnTiF6", "space_group": "R-3", "property": "Seebeck coefficient against doping and temperature", "of": {"carriers": "holes"}, "method": {"name": "Boltzmann equation at a constant relaxation time, on HSE06's bands with spin–orbit coupling, as our own script fitted them to its levels and r²SCAN's", "program": "Our DFT code and BoltzTraP2 26.3.1", "known_error": "In our only tests with gaps over 1 eV in r²SCAN, on three oxides and TiCoSb, whose gaps reach 2.2 eV, it fell short of all 14 measured coefficients, typically by a third."}, "notes": ["BoltzTraP2 interpolated the bands from 194 k-points that symmetry leaves distinct, and misses further points near the edges by about 1 meV.", "Each mass is that of one parabolic band with as many holes and the same conductivity or Seebeck coefficient.", "The values without an axis are for grains of all orientations side by side.", "While one sign of carrier conducts, the coefficient depends on how the relaxation time changes with energy, and not on its length. The second set of values has scattering in proportion to the density of states, which in doped crystals missed measurements by more, nearly always falling short, and sometimes had the wrong sign.", "Doping only moves the Fermi level in the static crystal's bands, which is crude at 10²¹ per cm³. Phonon drag and polarons are left out, and whether the crystal can be so doped or so heated isn't calculated.", "The remaining notes are on the crystal's structure and ground state.", "The gap of a halide in r²SCAN is typically 25 to 35% too narrow, by our tests."], "caution": "Some of these results are doubtful; see the notes after them.", "structure": {"cell": {"a": 5.147, "c": 13.513}, "sites": [["Zn", "3a", 0, 0, 0], ["Ti", "3b", 0, 0, 0.5], ["F", "18f", 0.0135, 0.4004, 0.2468]], "relaxed_in": "r²SCAN", "starting_structure": "a calculated one from the Materials Project"}, "values": {"net_doping_per_cm3": [1e+18, 1e+19, 1e+20, 1e+21], "seebeck_coefficient_microvolt_per_K": {"300 K": [769, 570, 373, 184], "600 K": [848, 650, 452, 256], "900 K": [879, 681, 482, 284]}, "seebeck_coefficient_with_scattering_by_density_of_states_microvolt_per_K": {"300 K": [697, 499, 304, 124], "600 K": [797, 599, 401, 208], "900 K": [846, 647, 449, 253]}, "seebeck_coefficient_by_axis_microvolt_per_K": {"a": {"300 K": [768, 570, 372, 183], "600 K": [845, 647, 449, 252], "900 K": [877, 678, 480, 282]}, "c": {"300 K": [771, 573, 376, 188], "600 K": [855, 656, 458, 262], "900 K": [885, 686, 488, 290]}}, "conductivity_over_relaxation_time_1e18_per_ohm_m_s": {"300 K": [0.0091, 0.091, 0.9, 8.2], "600 K": [0.0057, 0.057, 0.57, 5.4], "900 K": [0.0042, 0.042, 0.42, 4.0]}, "conductivity_over_relaxation_time_by_axis_1e18_per_ohm_m_s": {"a": {"300 K": [0.0096, 0.096, 0.95, 8.6], "600 K": [0.006, 0.06, 0.59, 5.6], "900 K": [0.0043, 0.043, 0.42, 4.1]}, "c": {"300 K": [0.0081, 0.081, 0.8, 7.3], "600 K": [0.0053, 0.053, 0.53, 5.0], "900 K": [0.004, 0.04, 0.4, 3.8]}}, "fermi_level_below_the_valence_band_top_eV": {"300 K": [-0.17, -0.11, -0.05, 0.02], "600 K": [-0.4, -0.28, -0.17, -0.04], "900 K": [-0.66, -0.48, -0.3, -0.12]}, "conductivity_mass_in_electron_masses": {"300 K": [3.1, 3.1, 3.1, 3.4], "600 K": [4.9, 4.9, 4.9, 5.2], "900 K": [6.8, 6.8, 6.8, 7.0]}, "seebeck_mass_in_electron_masses": {"300 K": [8.4, 8.4, 8.4, 8.4], "600 K": [7.8, 7.8, 7.8, 7.7], "900 K": [6.6, 6.6, 6.6, 6.4]}, "highest_power_factor_over_relaxation_time_1e10_W_per_m_K2_s": {"300 K": 28, "600 K": 35, "900 K": 32}, "doping_at_that_power_factor_per_cm3": {"300 K": 1e+21, "600 K": 1e+21, "900 K": 1e+21}, "seebeck_coefficient_at_that_power_factor_microvolt_per_K": {"300 K": 184, "600 K": 256, "900 K": 284}, "gap_of_these_bands_eV": 6.54}, "ground_state": {"method": "r²SCAN", "program": "our DFT code", "energy_above_hull_meV_per_atom": 0, "magnetic_order": "none"}, "notes_on_the_results": {"notes": ["The bands are r²SCAN's, corrected by a fit to HSE06's own levels at 55 k-points. Near the edges the fit misses a point that is left out of it by about 3 meV, on average.", "The bands have a gap of 6.54 eV, against a gap of 4.63 eV in r²SCAN with spin–orbit coupling.", "Within 0.3 eV of their top, the valence bands have maxima at the zone-boundary point k = (0.5, 0, 0.5) (3 valleys), at the zone-boundary point k = (0, 0, 1.5) (one valley, shared by 2 bands, 0.08 eV lower) and at the zone-boundary point k = (0.5, 0, 0.5) (3 valleys, 0.10 eV lower). Here k is in the reciprocal axes of the conventional cell. Valleys with a barrier of under 15 meV between them count as one.", "The highest power factor is sought among the dopings of 10¹⁷ to 10²¹ per cm³ that give the coefficient the carriers' own sign, and leave the Fermi level within 0.5 eV of the gap. At 300, 600 and 900 K it is still rising at one of those limits.", "The remaining notes are on the crystal's structure and ground state.", "An estimate puts this formula's other structure higher. It rests on a stored DFT result in ABINIT's r²SCAN, shifted by a fit to the scale of our DFT code's r²SCAN. Only the shift depends on a structure that a learned potential relaxed."]}, "run_times": {"this_property": ["Our DFT code, r²SCAN+SOC single point with band energies, 2 runs (8 atoms, 98 k-points): 4 s (bands at 60 k-points) and 22 s (bands at 200 k-points) on 16 vCPUs.", "Our DFT code, r²SCAN+SOC single point with band energies, 2 runs (8 atoms, 98 k-points): 10 s (bands at 4 k-points) and 15 s (bands at 14 k-points) on 4 vCPUs (Intel Xeon).", "Gaussian-process model of a hybrid's correction to the bands, 3 runs: 1 to 2 s each on 4 vCPUs (AMD EPYC), summing to 4 s.", "Our DFT code, HSE06+SOC single point with band energies, 2 runs (8 atoms, 4×4×4 k-mesh, light settings): 33 s (bands at 18 k-points) and 68 s (bands at 23 k-points) on 16 vCPUs.", "BoltzTraP2, band interpolation and Boltzmann transport (8 atoms, 13 bands, 194 irreducible k-points): 8 s on 4 vCPUs (AMD EPYC).", "BoltzTraP2, band interpolation and search for valleys (8 atoms, 13 bands, 194 irreducible k-points): 2 s on 4 vCPUs (AMD EPYC).", "Together these used 36 vCPU-minutes."]}}